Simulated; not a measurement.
{"formula": "BiNiO3", "space_group": "R3", "property": "electronic permittivity and Born charges", "method": {"name": "HSE06 perturbation theory, with the ions held, on the structure from r²SCAN+U (U = 2.4 eV on Ni), in its magnetic order", "program": "dft", "known_error": "In our tests of HSE06 on 15 magnetic insulators, beside four in which it gave no value or didn't finish, the electronic permittivity was typically 6% from the measured one, and no crystal's mean error was much over 10%, except in two compounds of Eu, whose values were 20 and 51% too high."}, "notes": ["The indices and the reflectance, at normal incidence, hold well below the gap and above the vibrations, and the polarisability is by Clausius and Mossotti's relation. A single permittivity is a mean over directions, and the single index and the reflectance follow from the mean electronic permittivity. The principal indices are listed lowest first, and the birefringence is their spread.", "Tensors have x along a and y in the plane of a and b, and a Born tensor is that of the atom at its site's listed position, with a row for each direction of the field. An element's sites are numbered in the structure's order.", "The structure's stability wasn't tested in HSE06.", "The values leave out spin–orbit coupling.", "The remaining notes are on the crystal's structure and ground state.", "In our tests on oxides of divalent Mn or Ni, the gap in r²SCAN with a U was mostly too narrow, by up to 1.8 eV.", "r²SCAN+U can choose the wrong magnetic order, or give one to a crystal that really has none."], "caution": "Some of these results are doubtful; see the notes after them.", "structure": {"cell": {"a": 5.439, "c": 14.417}, "sites": [["Bi", "3a", 0, 0, 0], ["Bi", "3a", 0, 0, 0.4866], ["Ni", "3a", 0, 0, 0.205], ["Ni", "3a", 0, 0, 0.7015], ["O", "9b", 0.0343, 0.6861, 0.2758], ["O", "9b", 0.0787, 0.356, 0.7708]], "relaxed_in": "r²SCAN+U (U = 2.4 eV on Ni)", "starting_structure": "a calculated one from the Alexandria database"}, "values": {"electronic_permittivity": 6.31, "refractive_index": 2.51, "principal_refractive_indices": [2.467, 2.533, 2.533], "birefringence": 0.066, "reflectance_below_the_gap": 0.185, "electronic_polarisability_Å3_per_formula_unit": 9.39, "electronic_permittivity_tensor": [[6.42, 0, 0], [0, 6.42, 0], [0, 0, 6.09]], "born_charges_e": [{"site": "Bi1", "mean": 5.06, "tensor": [[4.96, 0.81, 0], [-0.81, 4.96, 0], [0, 0, 5.26]]}, {"site": "Bi2", "mean": 4.96, "tensor": [[5.23, -0.75, 0], [0.75, 5.23, 0], [0, 0, 4.4]]}, {"site": "Ni1", "mean": 2.07, "tensor": [[2.07, 0.22, 0], [-0.22, 2.07, 0], [0, 0, 2.05]]}, {"site": "Ni2", "mean": 1.94, "tensor": [[1.95, -0.22, 0], [0.22, 1.95, 0], [0, 0, 1.9]]}, {"site": "O1", "mean": -2.3, "tensor": [[-2.52, -0.15, 0.46], [-0.27, -2.05, 0.67], [0.54, 0.62, -2.33]]}, {"site": "O2", "mean": -2.37, "tensor": [[-2.82, -0.53, 0.8], [-0.37, -2.09, 0.04], [1.05, -0.07, -2.21]]}]}, "ground_state": {"method": "r²SCAN+U", "program": "dft", "energy_above_hull_meV_per_atom": 37, "magnetic_order": "ferrimagnetic"}, "notes_on_the_results": {"notes": ["Where the gap without exact exchange is narrow or closed, as it is here, HSE06's electronic permittivity can be far off. In our test on PbS, as HSE06 relaxed it, it was 24% too low.", "The remaining notes are on the crystal's structure and ground state.", "Its opposed Ni moments are equal, as in an antiferromagnet, and it counts as ferrimagnetic only because no symmetry relates their sites."]}, "run_times": {"this_property": ["HSE06 single point (10 atoms, 4×4×4 k-mesh, spin-polarised): 34 s on 16 vCPUs (AMD EPYC).", "HSE06 DFPT permittivity and Born charges with their ground state (10 atoms, 4×4×4 k-mesh, further k-points of its own for the field's response, spin-polarised): 4.0 min on 16 vCPUs (AMD EPYC).", "Together these used 73 vCPU-minutes."]}}